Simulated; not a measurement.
{"formula": "Rb2KAlCl6", "space_group": "Fm-3m", "property": "Bader charges", "method": {"name": "r²SCAN+rVV10, with Bader's analysis of the density", "program": "our DFT code", "known_error": "In our tests on over 100 crystals, our DFT code's and VASP's mean charges of an element differed by 0.01 e in the median, and by about 0.3 e at most, in perchlorates, where our DFT code's match a calculation with all the electrons."}, "notes": ["A Bader charge is not an oxidation state: in a salt it's usually smaller, and in an alloy it also counts how the atoms share the space.", "Our own script averages the atoms' charges, and gives any maximum of the density on a bond between two like atoms of a non-metal or metalloid to those atoms.", "The remaining notes are on the crystal's structure and ground state.", "The gap of a halide in r²SCAN+rVV10 is typically 25 to 35% too narrow, by our tests."], "structure": {"cell": {"a": 10.422}, "sites": [["Rb", "8c", 0.25, 0.25, 0.25], ["K", "4a", 0, 0, 0], ["Al", "4b", 0.5, 0.5, 0.5], ["Cl", "24e", 0.2774, 0, 0]], "relaxed_in": "r²SCAN+rVV10", "starting_structure": "a calculated one from the Alexandria database"}, "values": {"mean_charges_e": {"Rb": 0.9, "K": 0.83, "Al": 2.48, "Cl": -0.85}, "mean_basin_volumes_Å3": {"Rb": 30.7, "K": 18.2, "Al": 4.1, "Cl": 33.2}}, "ground_state": {"method": "r²SCAN+rVV10", "program": "our DFT code", "energy_above_hull_meV_per_atom": 24, "magnetic_order": "none"}, "run_times": {"this_property": ["Our DFT code, r²SCAN+rVV10 single point with Bader charges (10 atoms, 5×5×5 k-mesh): 18 s on 4 vCPUs (Intel Xeon)."]}}